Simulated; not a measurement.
{"formula": "ZnS", "space_group": "F-43m", "property": "point defect", "of": {"defect": "As on S's site"}, "method": {"name": "DD-RSH-CAM supercell at one k-point, with the atoms relaxed from where r²SCAN left them after a search in PBEsol, and corrected for its size, with r²SCAN's changes of energy in a larger supercell of 128 atoms", "program": "VASP 6.6.1, with our DFT code for the band gap and the permittivities, and pydefect 0.10.1 for the correction", "known_error": "Four deep acceptors' levels were 0.4 to 1.2 eV deeper than measured; those tests had no larger supercell and no relaxation in the hybrid. This method failed a later check on impurities of many sorts, though it would have passed without the cases in Ge. It missed 6 of 24 measured levels, and we allowed at most a fifth. With each missed one put at a band edge, it was off by 19% of the gap on average, and a guess of mid-gap by 28%. That leaves out 82 more, which it hadn't settled or hadn't been run for. Of the 17 in hosts other than Ge it missed 3, and was off by 14%, against that guess's 25%."}, "notes": ["Each charge's spin was chosen at a k-point that splits degenerate levels, and in PBEsol unless another came close there, so a higher one may be the true one. Only the nearest neighbours are listed, so longer bonds may be left out.", "The remaining notes are on the crystal's structure and ground state.", "The gap in r²SCAN is typically 20 to 30% too narrow, by our tests."], "caution": "Some of these results are doubtful; see the notes after them.", "structure": {"cell": {"a": 5.39}, "sites": [["Zn", "4a", 0, 0, 0], ["S", "4c", 0.25, 0.25, 0.25]], "relaxed_in": "r²SCAN", "starting_structure": "a measured one from the Crystallography Open Database"}, "values": {"host_band_gap_eV": 4.09, "stable_charges": [3, 2, 1, 0, -1], "transition_levels": [{"charges": "+3/+2", "above_valence_band_eV": 0.03, "below_conduction_band_eV": 4.06}, {"charges": "+2/+1", "above_valence_band_eV": 0.51, "below_conduction_band_eV": 3.58}, {"charges": "+1/0", "above_valence_band_eV": 0.92, "below_conduction_band_eV": 3.16}, {"charges": "0/-1", "above_valence_band_eV": 1.58, "below_conduction_band_eV": 2.5}], "capture_of_a_carrier": {"charge_before": 0, "captures": "electron", "zero_phonon_line_eV": 2.5, "relaxation_energy_eV": 0.57, "mean_phonon_energy_meV": 29, "huang_rhys_factor": 19.8, "classical_barrier_to_nonradiative_capture_eV": 1.62, "emission_peak_if_radiative_eV": 1.93, "emission_width_at_300_K_eV": 0.43}}, "ground_state": {"method": "r²SCAN", "program": "our DFT code", "energy_above_hull_meV_per_atom": 0, "magnetic_order": "none"}, "notes_on_the_results": {"notes": ["Charges from +3 to −1 were calculated, in a supercell of 54 atoms whose images lie 11.4 Å apart. There, at one mean-value k-point, away from Γ, VASP relaxed 16 defect structures with PBEsol, and then, with r²SCAN, the best at each charge that the defect held. A relaxation stops, often at its first step in the second functional, once it is predicted to gain under 4 meV more in the first or 8 meV in the second, and that gain is counted. One that runs out of steps may have up to 50 meV left. The size correction (after Kumagai and Oba) uses a static permittivity of 8.5.", "VASP then relaxed the perfect cell and six of the defect's structures in DD-RSH-CAM, on the same lattice. The perfect cell's atoms hardly moved. The valence-band top is the perfect cell's highest level, moved by r²SCAN's step from its k-point to the true top, and the gap of 4.1 eV is DD-RSH-CAM's by our DFT code. DD-RSH-CAM's share of exact exchange falls from 100% at short range to 18% at long range, which is the inverse of the crystal's electronic permittivity, and is half way between at 0.4 Å.", "With r²SCAN, VASP also relaxed the states that are stable or nearly so in a larger supercell, of 128 atoms whose images lie 15.2 Å apart, and corrected them likewise. That changed their energies by −0.09 eV at +2, +0.06 eV at +1, +0.10 eV at 0 and −0.03 eV at −1. DD-RSH-CAM wasn't run in that cell, and its energies at those charges are given the same changes. A still larger cell might move a level by up to as much again, either way.", "As the Fermi level rises through the gap, the defect's charge goes from +3 to +2, then +1, then 0, then −1. (+3/+2) lies 0.03 eV above the valence-band top and 4.06 eV below the conduction-band bottom. (+2/+1) lies 0.51 eV above the valence-band top and 3.58 eV below the conduction-band bottom. (+1/0) lies 0.92 eV above the valence-band top and 3.16 eV below the conduction-band bottom. (0/−1) lies 1.58 eV above the valence-band top and 2.50 eV below the conduction-band bottom.", "Counting from the valence-band top, the study from r²SCAN's energies, in HSE06's gap of 3.4 eV, has (+1/0) unsettled at 0.47 eV; (0/−1) at 1.25 eV. That puts (0/−1) 2.12 eV below HSE06's conduction-band bottom. That study's energy at a charge of 0 isn't plain r²SCAN's, whose self-interaction tends to spread a carrier. The trapped hole's energy is taken from its orbital, as calculated in the same structure without that carrier.", "At a charge of −1, it has 4 Zn at 2.33 Å, where S had 4 Zn at 2.33 Å. At a charge of 0, with one unpaired electron and 51% of the atoms' spin on one As, it has 4 Zn at 2.37 to 2.50 Å, where S had 4 Zn at 2.33 Å. At a charge of +1, with two unpaired electrons and 57% of the atoms' spin on one As, it has 4 Zn at 2.46 to 2.67 Å, where S had 4 Zn at 2.33 Å. At a charge of +2, with one unpaired electron and 53% of the atoms' spin on one As, it has 1 S at 2.26 Å and 3 Zn at 2.42 to 2.61 Å, where S had 4 Zn at 2.33 Å (of which 1 Zn is now 3.25 Å away), and lies 0.7 Å off the site, and one S atom has moved 0.8 Å towards the defect's site. At a charge of +3, with two unpaired electrons and 61% of the atoms' spin on one As, it has 1 S at 2.19 Å, where S had 4 Zn at 2.33 Å (of which 4 Zn are now 2.72 to 3.69 Å away), and lies 1.0 Å off the site, and one Zn atom has moved 0.8 Å away from the defect's site.", "The defect's own relaxation in DD-RSH-CAM gained 0.09 eV at +3, 0.05 eV at +2, 0.12 eV at +1, 0.01 eV at 0 and 0.00 eV at −1. With self-interaction taken out, the study in r²SCAN traps a hole 1.25 eV from the valence-band top, at a charge of 0. Methods can differ by half an eV or more on such a carrier, even on one structure.", "At a charge of 0 the defect can capture an electron from the conduction-band bottom, which frees 2.50 eV. The atoms then move, by 2.7 amu^½ Å in mass-weighted distance, and give 0.57 eV to phonons, so the emission peaks at 1.93 eV. Of that relaxation, 0.14 eV is the correction for the cell's size, mostly for the ions' polarisation beyond it. The motion and its forces are only those within the cell. By the forces that set off that motion, the phonons' mean energy is 29 meV, and so the Huang–Rhys factor is 20. That makes the band 0.30 eV wide at half its height in the cold, and 0.43 eV at 300 K. The two states' parabolas cross 1.6 eV up, which is the classical barrier to capture without light. Any error in DD-RSH-CAM's gap passes into these energies. Stiff modes rule the phonons' mean energy, so the Huang–Rhys factor is a lower bound. This hybrid's light wasn't checked against measurement.", "That near the valence-band top, and at so high a charge, (+3/+2) may not lie in the gap at all, given the error of the correction for the cell's size.", "In r²SCAN another spin lay about as low at a charge of +1. The hybrid wasn't run with that spin, so such a charge may be more stable than it seems here.", "The functionals r²SCAN, HSE06 and DD-RSH-CAM agree that this defect can turn positive (a donor level) or negative (an acceptor level), but not on its charges: in r²SCAN it is stable at a charge of +1, 0 and −1; in HSE06 at +2, +1, 0 and −1; in DD-RSH-CAM at +3, +2, +1, 0 and −1. A level counts here however deep it is, and needn't dope the crystal. Of the levels that can be compared, (+2/+1) differs most: HSE06 and DD-RSH-CAM put it 3% and 12% of the way up their gaps, and differ by 9% of the gap. Levels that aren't settled in r²SCAN are left out of this comparison, and the functionals may differ more on those. These results aren't independent: each hybrid starts from r²SCAN's structures and spins and tries no other charge, and r²SCAN takes HSE06's band edges.", "Across a series of dopants on S's site in this crystal, r²SCAN, HSE06 and DD-RSH-CAM mostly agree on the trend of the levels that all three give as values. Among 5 dopants, 12 pairs of those levels have the same charges and lie at least 5% of the gap apart in some functional, and all three put 11 of these pairs in the same order. That leaves out any level that one of them doesn't settle, on which they may agree less."]}, "run_times": {"this_property": ["Our DFT code, r²SCAN DFPT permittivity and Born charges with their ground state (2 atoms, 7×7×7 k-mesh, further k-points of its own for the field's response): 6 s on 4 vCPUs (AMD EPYC).", "Our DFT code, RPA@r²SCAN dielectric matrix at one q-point with its ground state (2 atoms, 2×2×2 k-mesh, 351 empty bands, 150 eV screening cutoff): 2 s on 4 vCPUs (AMD EPYC).", "Our DFT code, DD-RSH-CAM single point (2 atoms, 6×6×6 k-mesh): 6 s on 16 vCPUs (AMD EPYC).", "Our DFT code, r²SCAN single point (2 atoms, 6×6×6 k-mesh): 4 s on 4 vCPUs (AMD EPYC).", "Our DFT code, HSE06 single point (2 atoms, 6×6×6 k-mesh): 4 s on 16 vCPUs (AMD EPYC).", "Our DFT code, r²SCAN single point with band energies (2 atoms, 432 k-points, bands at 4 k-points): 3 s on 4 vCPUs (AMD EPYC).", "Our DFT code, r²SCAN DFPT Γ-point phonons, permittivity and Born charges with their ground state (2 atoms, 7×7×7 k-mesh, further k-points of its own for the field's response): 7 s on 4 vCPUs (AMD EPYC).", "pydefect, finite-size charge corrections, 34 runs: 1 to 4 s each on 4 vCPUs (AMD EPYC), summing to 77 s.", "Its runs, timed or not, include those on the perfect crystal, and the semilocal search for the defect's structures."]}}